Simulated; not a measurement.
{"formula": "LaMgPd4Al2", "space_group": "R-3m", "property": "orbital make-up of the electronic states", "method": {"name": "r²SCAN, with Löwdin's projections of the states", "program": "our DFT code", "known_error": "In our tests on 61 crystals, our DFT code and VASP agreed within 0.05 eV on a centre and 1 point on a share nine times in ten, but another choice of orbitals often changes a share by 10 to 60% of itself, and typically moves a centre by 0.1 eV, or by 0.3 for an early metal's d and 0.7 for a metal's p."}, "notes": ["Our DFT code projects the states on free atoms' orbitals, made orthogonal by Löwdin's method, and our own script averages over energy, so counts and shares are approximate.", "A shell's centre is the mean energy of the middle 80% of its filled states, over all its element's atoms, and its marks are the means around their 10% and 90% points. Its count includes its share of the bonds, so a formally empty shell has one too.", "Energies are from the Fermi level, and states are counted down to −12 eV, or −17 for La 5d and Al 3p. A shell may have gaps between its marks, so its centre is a mean and needn't be a level. Weight in a distant band can pull a mark far out, and the centre too.", "Densities of states are of both spins, and are converged to about 5%, except beside narrow peaks and in dips. Those at the Fermi level are averaged over about 0.1 eV, so beside a steep edge they take in its tail.", "The rest of the states lies in shells that aren't named, such as most elements' outer s, or in no orbital, as between the atoms. Most metals' empty p shells aren't projected on, so their neighbours' counts and shares take in part of that weight.", "The d shell of La is wide enough to take in part of the neighbours' states, so its weight in the filled states and at the Fermi level can be too high.", "The f shell of La is empty in the free atom, so its count is mixed in from other states, and its weight in the filled states and at the Fermi level depends much on the projection."], "structure": {"cell": {"a": 4.316, "c": 26.634}, "sites": [["La", "3a", 0, 0, 0], ["Mg", "3b", 0, 0, 0.5], ["Pd", "6c", 0, 0, 0.1317], ["Pd", "6c", 0, 0, 0.404], ["Al", "6c", 0, 0, 0.2343]], "relaxed_in": "r²SCAN", "starting_structure": "a calculated one from the Alexandria database"}, "values": {"filled_shells": {"La 5d": {"electrons_per_atom": 2.0, "centre_eV": -2.07, "lower_mark_eV": -5.1, "upper_mark_eV": -0.2}, "La 4f": {"electrons_per_atom": 0.2, "centre_eV": -1.97, "lower_mark_eV": -4.3, "upper_mark_eV": -0.2}, "Pd 4d": {"electrons_per_atom": 9.4, "centre_eV": -3.59, "lower_mark_eV": -5.0, "upper_mark_eV": -2.3}, "Al 3p": {"electrons_per_atom": 2.3, "centre_eV": -3.14, "lower_mark_eV": -5.8, "upper_mark_eV": -0.4}}, "states_at_the_fermi_level_per_eV_per_atom": 0.44, "mean_states_per_eV_per_atom_in_ranges_from_the_fermi_level": {"−1.5 to 0 eV": 0.38, "−0.3 to 0 eV": 0.4, "0 to 0.3 eV": 0.46, "0 to 1.5 eV": 0.48}, "shares_at_the_fermi_level_percent": {"Al 3p": 29, "La 5d": 25, "Pd 4d": 19, "La 4f": 2, "the rest": 25}, "states_at_the_fermi_level_per_eV_per_atom_of_its_element": {"La 5d": 0.88, "La 4f": 0.079, "Pd 4d": 0.17, "Al 3p": 0.51}}, "ground_state": {"method": "r²SCAN", "program": "our DFT code", "energy_above_hull_meV_per_atom": 31, "magnetic_order": "none"}, "notes_on_the_results": {"notes": ["Within 1.5 eV of the Fermi level the density of states, per eV and atom and averaged over about 0.1 eV, is highest (0.56) at −0.45 eV. Within 1.5 eV of the Fermi level it is lowest (0.26) at −1.35 eV."]}, "run_times": {"this_property": ["Our DFT code, r²SCAN single point with density of states (8 atoms, 10×10×10 k-mesh, 18×18×18 k-mesh for the density of states): 27 s on 16 vCPUs (AMD EPYC)."]}}